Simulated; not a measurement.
{"formula": "CuMnHfSe4", "space_group": "Imma", "property": "surface energy and work function", "of": {"face": "(1 1 0)", "terminations": ["Cu, with MnHfSe4 at 1.34 Å beneath it as cut", "MnHfSe4, with Cu at 1.34 Å beneath it as cut"]}, "method": {"name": "r²SCAN on a slab", "program": "dft", "known_error": "In our r²SCAN tests on four faces of Fe and Ni, work functions were 0.25 to 1.0 eV too low, and Fe's mean surface energy matched measurement; other magnets' are untested."}, "notes": ["The slab was started in the crystal's magnetic order, and no other was tried at the face.", "The surface stress is rough: in our test on one face of a metal, it went from 0.8 to 1.9 N/m with the mesh and the thickness.", "The moments are sizes, for each element's outermost atoms, however deep those lie. Each is within a sphere whose radius is about 0.4 of its atom's shortest bond, so a change in that bond at the face changes the value by that alone.", "The cut breaks 3.5 Cu–Se (2.38 to 2.42 Å), 3.5 Hf–Se (2.67 Å) and 3.5 Mn–Se (2.61 Å) bonds per nm², for the two new faces together.", "The slab's two sides differ, so its energy and stress are their means, and any pair of numbers is in the order of the terminations.", "The slab is bare and stoichiometric. A learned potential (PET-OMat) chose its cut and starting positions, from which r²SCAN relaxed it, with its middle held. A reconstruction may have been missed, and no other thickness was tried.", "The values leave out spin–orbit coupling.", "The remaining notes are on the crystal's structure and ground state.", "Without a U, r²SCAN can turn an insulating sulfide or selenide with moments into a metal, as r²SCAN did GaV₄S₈ in our tests, though most such metals had no gap in HSE06 either.", "r²SCAN can give a metal moments that are too large, or that the real one lacks, and can choose the wrong order."], "caution": "Some of these results are doubtful; see the notes after them.", "structure": {"cell": {"a": 7.581, "b": 7.627, "c": 10.73}, "sites": [["Cu", "4e", 0, 0.25, 0.6181], ["Mn", "4a", 0, 0, 0], ["Hf", "4c", 0.25, 0.25, 0.25], ["Se", "8h", 0, 0.004, 0.2469], ["Se", "8i", 0.236, 0.25, 0.0023]], "relaxed_in": "r²SCAN", "starting_structure": "a calculated one, made by putting other elements into a structure from the Materials Project or the Crystallography Open Database and relaxing it with the learned potential PET-OMat", "slab": {"atoms": 28, "thickness_A": 10.8, "surface_cell": {"a": 7.6, "b": 7.6, "gamma": 89.9}}}, "values": {"mean_surface_energy_J_per_m2": 0.49, "work_function_eV": [5.41, 5.49], "mean_tensile_surface_stress_averaged_over_directions_N_per_m": 1.2, "outer_atoms_move_out_from_slab_middle_A": [{"Cu": -2.03}, {"Se": {"least": 0.0, "greatest": 0.19}, "Mn": -0.1, "Hf": -0.15}], "moment_within_spheres_of_topmost_atoms_μB": [{"Mn": 3.98}, {"Mn": 3.84}], "their_moment_within_spheres_in_the_crystal_μB": [{"Mn": 4.04}, {"Mn": 4.04}]}, "ground_state": {"method": "r²SCAN", "program": "dft", "energy_above_hull_meV_per_atom": 22, "magnetic_order": "ferromagnetic"}, "notes_on_the_results": {"notes": ["Relaxing forms new Cu–Se bonds of 2.60 Å in place of severed ones.", "It moves Cu atoms by up to 2.0 Å, so the values are of a face that has rearranged, and may no longer end as it was cut.", "Another cut of this face gives 0.59 J/m², as the mean of its two sides."]}, "run_times": {"this_property": ["The learned potential PET-OMat, first guess at the structure, which DFT may not use (14 atoms): 11 s on 4 vCPUs (AMD EPYC).", "The learned potential PET-OMat, screening and relaxations of candidate slabs, 3 runs (at most 96 atoms): from 54 s (1 face) to 8.2 min (12 faces) on 16 vCPUs (AMD EPYC), summing to 11 min.", "r²SCAN relaxation in a fixed cell, 4 runs (spin-polarised, cell with vacuum): from 71 s (28 atoms, 25 k-points, 5 steps) to 26 min (56 atoms, 15 k-points, 9 steps) on 16 vCPUs, summing to 36 min.", "r²SCAN single point, 8 runs (spin-polarised): from 53 s (14 atoms, 832 k-points) to 10 min (56 atoms, 40 k-points, cell with vacuum) on 16 vCPUs, summing to 37 min.", "Together these used 22 vCPU-hours.", "These runs were for 4 cuts of its faces together."]}}